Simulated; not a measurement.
{"formula": "HgZnSe2", "space_group": "I-42d", "property": "point defect", "of": {"defect": "Se vacancy"}, "method": {"name": "r²SCAN+rVV10 supercell at one k-point, searched from several starting structures in PBEsol, corrected for its size, and set against HSE06's band edges", "program": "VASP 6.6.1, with our DFT code for the band edges and the permittivity, and pydefect 0.10.1 for the correction", "known_error": "Seven anion vacancies' levels were 0.6 eV from measured ones on average; formation energies were 0.5 eV off for Schottky and Frenkel pairs, nearly all in halides, and a like calculation of neutral oxygen vacancies was 0.8 eV off."}, "notes": ["Only the nearest neighbours are listed, so longer bonds may be left out."], "caution": "Some of these results are doubtful; see the notes after them.", "values": {"host_band_gap_eV": 1.0, "stable_charges": [2, 0], "transition_levels": [{"charges": "+2/0", "above_valence_band_eV": 0.5, "below_conduction_band_eV": 0.5}], "formation_energy_with_fermi_level_at_valence_band_top_eV": {"+2": 0.47, "0": 1.46, "-1": 2.99, "-2": 4.13}, "formation_energy_with_fermi_level_in_mid_gap_eV": 1.46, "growth_for_these_energies": {"favours_the_defect": "most", "chemical_potentials_from_elements_at_0_K_eV": {"Se": -0.51}, "in_equilibrium_with": ["the phases into which the crystal would decompose, in its place", "elemental Hg", "solid HgSe from the Materials Project"]}, "opposite_growth": {"chemical_potentials_from_elements_at_0_K_eV": {"Se": 0.0}, "in_equilibrium_with": ["the phases into which the crystal would decompose, in its place", "elemental Se"], "adds_to_formation_energy_eV": 0.51}}, "structure": {"cell": {"a": 5.914, "c": 11.631}, "sites": [["Hg", "4a", 0, 0, 0], ["Zn", "4b", 0, 0, 0.5], ["Se", "8d", 0.2815, 0.25, 0.125]], "relaxed_in": "r²SCAN+rVV10", "starting_structure": "a calculated one from the Alexandria database"}, "ground_state": {"method": "r²SCAN+rVV10", "program": "our DFT code", "energy_above_hull_meV_per_atom": 17, "magnetic_order": "none"}, "notes_on_the_results": {"notes": ["Charges from +2 to −2 were calculated, in a supercell of 48 atoms whose images lie 11.0 Å apart. There, at one mean-value k-point, away from Γ, VASP relaxed 14 defect structures with PBEsol, and then, with r²SCAN+rVV10, the best at each charge that the defect held. A relaxation stops, often at its first step in the second functional, once it is predicted to gain under 4 meV more in the first or 8 meV in the second, and that gain is counted. One that runs out of steps may have up to 50 meV left. The size correction (after Kumagai and Oba) uses a static permittivity of 14.5 to 17.3 by axis, from our DFT code's perturbation theory with r²SCAN. That functional gives this crystal a direct gap of only 0.48 eV, so the permittivity is a rough one, from a coarse k-mesh that avoids the points of high symmetry.", "Aligned by the mean electrostatic potential, HSE06's valence-band top lies 0.28 eV below r²SCAN+rVV10's, and its conduction-band bottom 0.29 eV above r²SCAN+rVV10's, whose gap is 0.44 eV with the supercell's settings. These values leave out spin–orbit coupling, which narrows the ground state's gap by 0.08 eV. Unless it is said below, a deep level stays put while those edges move, so its depth changes by that edge's shift.", "The level (+2/0) takes more than one electron at once (negative U), and there the charge +1 lies 0.49 eV higher by a hydrogen-like estimate.", "At a charge of +2, its 2 nearest Zn (at first 2.44 Å away) move about 0.6 Å outwards, and its 2 nearest Hg (at first 2.66 Å away) move about 0.6 Å outwards. At a charge of 0, its 2 nearest Zn (at first 2.44 Å away) move about 0.5 Å outwards, and its 2 nearest Hg (at first 2.66 Å away) move about 0.85 Å inwards.", "At a charge of −2 it or the atoms near it can rearrange, but the best such structure that was found misses being stable by 0.67 eV where it comes nearest: one Hg atom nearby moves 1.6 Å towards the site, and then has 1 Zn at 2.59 Å, 1 Hg at 2.95 Å and 2 Se at 2.97 to 3.08 Å, while one other Hg atom moves 1.5 Å towards the site.", "These energies put the crystal 17 meV per atom above its competing phases of other formulas, which is within the functional's error, so it is taken as level with them, which narrows the chemical potentials' range or fixes them.", "The remaining notes are on the crystal's structure and ground state.", "Only estimates put some other structures of this formula higher, so one may still be lower. They rest partly on a stored DFT result in our DFT code's r²SCAN, shifted by a fit to the scale of our DFT code's r²SCAN+rVV10, and partly on a structure that a learned potential relaxed, and DFT didn't.", "In r²SCAN+rVV10, a gap as narrow as this crystal's is often half the real one, or less."]}, "run_times": {"this_property": ["Our DFT code, r²SCAN single point, 2 runs (8 atoms): 8 s (75 k-points) and 15 s (200 k-points) on 4 vCPUs (AMD EPYC).", "Our DFT code, r²SCAN single point with band energies, 2 runs (8 atoms, 147 k-points): 8 s (bands at 3 k-points) and 23 s (bands at 70 k-points) on 4 vCPUs (AMD EPYC).", "Our DFT code, HSE06 single point (8 atoms, 75 k-points): 44 s on 16 vCPUs (Intel Xeon).", "Our DFT code, r²SCAN single point with band energies (8 atoms, 5×5×5 k-mesh, bands at 4 k-points): 14 s on 4 vCPUs (Intel Xeon).", "Our DFT code, r²SCAN DFPT permittivity and Born charges with their ground state (8 atoms, 75 k-points): 23 min on 4 vCPUs (Intel Xeon).", "Our DFT code, r²SCAN DFPT Γ-point phonons with their ground state (8 atoms, 75 k-points): 12 min on 16 vCPUs (Intel Xeon).", "pydefect, finite-size charge corrections, 14 runs: 2 to 5 s each on 4 vCPUs, summing to 33 s.", "Its runs, timed or not, include those on the perfect crystal, and any on an element, but not those behind its hull of competing phases."]}}